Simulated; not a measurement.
{"subject": "A step of wet etching: the Si–O bond of Si(CH₂Cl)(OH)₂–OSiH₃, attacked in water by H₃PO₄, with 3 further water molecules", "context": "The cluster is a free molecule that stands for one site of a low-k film or a silane's monolayer, with no lattice to hold it. The etchant is met in hot phosphoric acid. Clusters and etchants are crossed systematically, so this needn't be a workable etch, and one step's rate isn't a film's etch rate.", "cluster_smiles": "O[Si:1](O)(CCl)[O:2][SiH3]", "etchant_smiles": "[OH:3]P(O)(O)=O", "numbered_atoms": "1 is the centre, 2 leaves it, and 3 or an atom like it attacks. Protons on N, O, S and halogens are free to move, so the names are of the starting forms.", "total_charge": 0, "method": {"search": "A learned potential (OrbMol-v2), with a correction for the solvent that we fitted to DFT, searched at random for the complexes, intermediates and saddles, with protons passing directly or by way of the other molecules. It kept only paths on which the named etchant breaks the named bond, though a water may bind the centre too, and which leave the cluster's other bonds whole. So an attack by another of the molecules, on another bond or on a capping group may be faster. Most of that search ran on a quicker network that we taught to copy the potential, which then refined the lowest. All structures are closed shells, so no path by way of radicals, or of the solid's own electrons and holes, was searched.", "structures_and_vibrations": "B3LYP-D4 in PySCF, in a C-PCM continuum of water with SMD's radii (but at least 2 Å for metals), then converged the lowest candidates, followed each saddle downhill to both its ends by relaxations in short steps, and gave the vibrations, by differences of its forces. Its basis is def2-SVP on H to F, and def2-TZVP on heavier atoms without the main groups' f functions, with diffuse functions on N, chalcogens and halogens. Every structure, vibration and energy here is from DFT or beyond. ", "energies": "Final energies are single points by PySCF, in the def2-TZVPD basis with density fitting, in SMD's continuum of water at 25 °C, with SMD18's radii for Br and I and at least 2 Å for each metal. Elements past Kr have def2's scalar-relativistic core potentials, and there is no other relativity, no spin–orbit coupling and no counterpoise correction. The second continuum is C-PCM, with 1.2 times the van der Waals radii (1.32 Å for H, and at least 2.4 Å for metals) and no surface tensions. The values in a vacuum are on the same structures. There most ions with two or more negative charges don't bind their last electrons, which only the basis holds in. CCSD(T) is a composite estimate of its basis limit in a vacuum, with ωB97M-V's solvation energy added: Hartree–Fock in quadruple zeta, MP2's correlation extrapolated from triple and quadruple zeta (both by PySCF), and Psi4's DLPNO-CCSD(T) less its local MP2 in triple zeta, with its normal cut-offs, but for a tight one on pairs and looser ones on triples. The bases are jun-cc-pV(n+d)Z for H, B to F and Al to Cl, cc-pwCVnZ for the d block, and aug-cc-pwCVnZ less its highest diffuse shell for the heavier p block, with core potentials from Cu on. The d block's outer cores and the heavier p block's d shells are correlated, and other cores are frozen. On 14 small reactions of ours, the local approximation was 0.014 eV (0.6% of their mean size) from canonical CCSD(T) on average, and at most 0.04 eV (3%), and bound every complex a little too weakly.", "charges_and_bond_orders": "Charges, Wiberg's bond orders (both in intrinsic atomic orbitals) and frontier levels are ωB97M-V's in SMD. Atoms are numbered by their lines in that point's own structure, and angles are in degrees.", "free_energies": "A free energy adds to each method's energy the zero-point and thermal terms of a rigid rotor and harmonic oscillator, with Grimme's free-rotor entropy for soft modes, at 1 mol/L. Each state is the lowest arrangement that was found for it, with no symmetry number or entropy of conformers, so values are for one bond. Changes of conformer and of hydrogen bonds, the moves of protons away from an intermediate's centre or within the reactants' and products' complexes, and a metal's uptake of water are all taken to be fast.", "barriers_and_rates": "The barrier is the largest rise in free energy along the path, from the separate reactants, their complex, or any intermediate that is reached before that rise's top. B3LYP-D4, with estimated thermal terms, judges which minima off the path are so reached. But where such a minimum seemed deep enough to raise the barrier, and its way in lay within about 30 kJ/mol of that top, ωB97M-V at 25 °C settles it for all methods. Every method's barrier is along the path that is lowest by ωB97M-V, which needn't be its own lowest. Rates are Eyring's, with no tunnelling or recrossing. The continuum is that of pure water at 25 °C at every temperature, which is a rough stand-in for a hot or concentrated bath, and its own entropy is counted in the energy. Bringing molecules together costs a gas's entropy here, so a barrier from the separate reactants probably grows too fast with temperature, by roughly 15 kJ/mol in 100 K, and these rates give no reliable activation energy."}, "known_errors": "These calculations missed their check against measurements, in every method. On 31 measured rates of molecules in water, ωB97M-V's barriers are 13 kJ/mol (17%) off on average, which is over a hundredfold in rate. It orders 49 of 53 clearly different pairs of molecules' rates rightly, but its differences are about as far off as the measured ones are large. Against 19 etch rates of Si, Ge and their compounds, each taken as one site's barrier, it's 27 kJ/mol (30%) off, and orders only 16 of 21 clear pairs rightly, so it doesn't predict selectivities. Its 22 activation energies are 30 kJ/mol (51%) too low on average. No molecule tested an oxidation, fluoride's attack on Si, or any bond of Si or Ge but Si–O, and nothing tested HfO₂, ZrO₂, a low-k film or any III–V compound but AlN. For Si–O bonds, ωB97M-V's barriers are 13 kJ/mol (19%) too high on average for four methylsiloxanes with H₃O⁺ and OH⁻, but 30 (30%) too low against six etch rates of silica. In our own tests, three new searches in place of the one, with an earlier and less thorough way of following them up, moved 102 barriers by 4 kJ/mol (6%) on average, 13 of them by over 10, and by at most 26. Converging and vibrating the structures again in a triple-zeta basis on every atom moved 21 smaller cases' barriers by 1.2 kJ/mol (1.4%) on average, and by at most 4. The forces leave out the grid's response. Adding it, on a finer grid, moved 34 structures' free energies by 0.3 kJ/mol on average (0.4% of a typical barrier), and by at most 3.", "separate_reactants": {"about": "The zero of every level is the cluster alone at 1 mol/L, and the etchant together with its waters at 1 mol/L, each in the continuum.", "cluster": {"centre": "Si2", "centre's_charge": 1.87, "centre's_neighbours": [{"atoms": "Si2–O6", "group": "O(Si), which leaves", "length_ang": 1.624, "bond_order": 0.73, "charge": -1.02, "hydrogen_bonds_accepted": 0}, {"atoms": "Si2–O1", "group": "OH", "length_ang": 1.636, "bond_order": 0.76, "charge": -0.91, "hydrogen_bonds_accepted": 0, "angle_from_the_leaving_atom": 111}, {"atoms": "Si2–O3", "group": "OH", "length_ang": 1.636, "bond_order": 0.76, "charge": -0.91, "hydrogen_bonds_accepted": 0, "angle_from_the_leaving_atom": 111}, {"atoms": "Si2–C4", "group": "CH₂(Cl)", "length_ang": 1.87, "bond_order": 0.73, "charge": -0.72, "angle_from_the_leaving_atom": 109}], "highest_filled_eV": -10.372, "lowest_empty_eV": 0.676}, "etchant_with_its_waters": {"molecules": "H₃PO₄ + 3 H₂O", "highest_filled_eV": -11.023, "imaginary_modes_counted_as_real_per_cm": ["14i"]}}, "mechanism": "associative: the centre takes a new group, and the bond breaks afterwards", "lowest_path_found": [{"point": "the reactants' complex", "molecules": "Si₂CH₇O₃Cl + H₃PO₄ + 3 H₂O", "free_energy_at_25_C_kJ_per_mol": {"ωB97M-V": 20.5, "PBE0-D3(BJ)": 12.3, "r²SCAN-D4": 11.1, "LC-ωPBE-D3(BJ)": 20.6, "ωB97M-V in C-PCM": 16.0}, "energy_without_thermal_terms_by_ωB97M-V_kJ_per_mol": -49.8, "centre": "Si2", "centre's_charge": 1.83, "centre's_neighbours": [{"atoms": "Si2–O6", "group": "O(Si), which leaves", "length_ang": 1.626, "bond_order": 0.74, "charge": -1.01, "hydrogen_bonds_accepted": 0}, {"atoms": "Si2–O1", "group": "OH", "length_ang": 1.639, "bond_order": 0.76, "charge": -0.9, "hydrogen_bonds_accepted": 1, "angle_from_the_leaving_atom": 111}, {"atoms": "Si2–O3", "group": "OH", "length_ang": 1.64, "bond_order": 0.75, "charge": -0.9, "hydrogen_bonds_accepted": 1, "angle_from_the_leaving_atom": 106}, {"atoms": "Si2–C4", "group": "CH₂(Cl)", "length_ang": 1.866, "bond_order": 0.75, "charge": -0.7, "angle_from_the_leaving_atom": 108}]}, {"point": "saddle 1", "what": "Between the two ends of its descents, Si2–O12 forms.", "unstable_mode_per_cm": "105i", "that_mode_mostly_changes": ["Si2–O12"], "free_energy_at_25_C_kJ_per_mol": {"ωB97M-V": 56.9, "PBE0-D3(BJ)": 55.8, "r²SCAN-D4": 51.1, "LC-ωPBE-D3(BJ)": 58.5, "ωB97M-V in C-PCM": 49.8}, "energy_without_thermal_terms_by_ωB97M-V_kJ_per_mol": -18.9, "centre": "Si2", "centre's_charge": 1.79, "centre's_neighbours": [{"atoms": "Si2–O6", "group": "O(Si), which leaves", "length_ang": 1.637, "bond_order": 0.72, "charge": -1.01, "hydrogen_bonds_accepted": 0}, {"atoms": "Si2–O1", "group": "OH", "length_ang": 1.668, "bond_order": 0.71, "charge": -0.86, "hydrogen_bonds_accepted": 1, "angle_from_the_leaving_atom": 119}, {"atoms": "Si2–O3", "group": "OH", "length_ang": 1.686, "bond_order": 0.67, "charge": -0.84, "hydrogen_bonds_accepted": 2, "angle_from_the_leaving_atom": 117}, {"atoms": "Si2–C4", "group": "CH₂(Cl)", "length_ang": 1.905, "bond_order": 0.71, "charge": -0.69, "angle_from_the_leaving_atom": 96}, {"atoms": "Si2–O12", "group": "O(P)", "length_ang": 2.176, "bond_order": 0.25, "charge": -0.98, "hydrogen_bonds_accepted": 0, "angle_from_the_leaving_atom": 81}]}, {"point": "intermediate 1", "what": "an adduct", "molecules": "Si₂CH₁₀PO₇Cl + 3 H₂O", "free_energy_at_25_C_kJ_per_mol": {"ωB97M-V": 53.0, "PBE0-D3(BJ)": 48.5, "r²SCAN-D4": 43.6, "LC-ωPBE-D3(BJ)": 51.9, "ωB97M-V in C-PCM": 44.9}, "energy_without_thermal_terms_by_ωB97M-V_kJ_per_mol": -21.3, "centre": "Si2", "centre's_charge": 1.78, "centre's_neighbours": [{"atoms": "Si2–O6", "group": "O(Si), which leaves", "length_ang": 1.658, "bond_order": 0.69, "charge": -1.02, "hydrogen_bonds_accepted": 0}, {"atoms": "Si2–O1", "group": "OH", "length_ang": 1.684, "bond_order": 0.69, "charge": -0.86, "hydrogen_bonds_accepted": 1, "angle_from_the_leaving_atom": 120}, {"atoms": "Si2–O3", "group": "OH", "length_ang": 1.707, "bond_order": 0.64, "charge": -0.84, "hydrogen_bonds_accepted": 2, "angle_from_the_leaving_atom": 119}, {"atoms": "Si2–C4", "group": "CH₂(Cl)", "length_ang": 1.927, "bond_order": 0.68, "charge": -0.69, "angle_from_the_leaving_atom": 92}, {"atoms": "Si2–O12", "group": "O(P)", "length_ang": 1.93, "bond_order": 0.38, "charge": -0.96, "hydrogen_bonds_accepted": 0, "angle_from_the_leaving_atom": 86}]}, {"point": "saddle 2", "what": "Between the two ends of its descents, Si2–O6 breaks and H23 moves from O8 to O6.", "unstable_mode_per_cm": "701i", "that_mode_mostly_changes": ["O8–H23", "O6–H23"], "free_energy_at_25_C_kJ_per_mol": {"ωB97M-V": 82.0, "PBE0-D3(BJ)": 71.8, "r²SCAN-D4": 66.9, "LC-ωPBE-D3(BJ)": 76.4, "ωB97M-V in C-PCM": 82.4}, "energy_without_thermal_terms_by_ωB97M-V_kJ_per_mol": 12.9, "centre": "Si2", "centre's_charge": 1.79, "centre's_neighbours": [{"atoms": "Si2–O6", "group": "OH(Si), which leaves", "length_ang": 1.935, "bond_order": 0.38, "charge": -0.91, "hydrogen_bonds_accepted": 0}, {"atoms": "Si2–O1", "group": "OH", "length_ang": 1.665, "bond_order": 0.74, "charge": -0.89, "hydrogen_bonds_accepted": 0, "angle_from_the_leaving_atom": 85}, {"atoms": "Si2–O3", "group": "OH", "length_ang": 1.753, "bond_order": 0.57, "charge": -0.85, "hydrogen_bonds_accepted": 1, "angle_from_the_leaving_atom": 174}, {"atoms": "Si2–C4", "group": "CH₂(Cl)", "length_ang": 1.893, "bond_order": 0.73, "charge": -0.69, "angle_from_the_leaving_atom": 85}, {"atoms": "Si2–O10", "group": "O(P)", "length_ang": 1.686, "bond_order": 0.63, "charge": -0.98, "hydrogen_bonds_accepted": 0, "angle_from_the_leaving_atom": 87}], "other_changing_bonds": [{"atoms": "O6–H23", "length_ang": 1.188, "bond_order": 0.43}, {"atoms": "O8–H23", "length_ang": 1.23, "bond_order": 0.4}]}, {"point": "the products' complex", "molecules": "SiCH₆PO₆Cl + SiH₄O + 3 H₂O", "free_energy_at_25_C_kJ_per_mol": {"ωB97M-V": 28.2, "PBE0-D3(BJ)": 19.1, "r²SCAN-D4": 20.1, "LC-ωPBE-D3(BJ)": 26.1, "ωB97M-V in C-PCM": 22.1}, "energy_without_thermal_terms_by_ωB97M-V_kJ_per_mol": -38.4, "centre": "Si2", "centre's_charge": 1.87, "centre's_neighbours": [{"atoms": "Si2–O6", "group": "OH(Si), which leaves", "length_ang": 3.486, "bond_order": 0, "charge": -0.9, "hydrogen_bonds_accepted": 1}, {"atoms": "Si2–O1", "group": "OH", "length_ang": 1.623, "bond_order": 0.79, "charge": -0.92, "hydrogen_bonds_accepted": 0}, {"atoms": "Si2–O3", "group": "OH", "length_ang": 1.636, "bond_order": 0.76, "charge": -0.87, "hydrogen_bonds_accepted": 1}, {"atoms": "Si2–C4", "group": "CH₂(Cl)", "length_ang": 1.862, "bond_order": 0.74, "charge": -0.72}, {"atoms": "Si2–O10", "group": "O(P)", "length_ang": 1.647, "bond_order": 0.67, "charge": -0.97, "hydrogen_bonds_accepted": 0}]}], "barrier": {"at_25_C_kJ_per_mol": {"ωB97M-V": 82.0, "PBE0-D3(BJ)": 71.8, "r²SCAN-D4": 66.9, "LC-ωPBE-D3(BJ)": 76.4, "ωB97M-V in C-PCM": 82.4}, "range_over_the_methods_kJ_per_mol": 15.5, "that_range_as_percent_of_ωB97M-V's_barrier": 19, "by_ωB97M-V_it_runs": "from the separate reactants to saddle 2", "its_parts_by_ωB97M-V_kJ_per_mol": {"energy_in_a_vacuum": -41.5, "the_continuum": 54.4, "zero_point_energy": 4.2, "thermal_enthalpy": -6.8, "minus_T_times_entropy": 71.7}, "the_same_rise_by_the_structures'_B3LYP-D4_kJ_per_mol": 74.7}, "rates": [{"celsius": 25, "barrier_by_ωB97M-V_kJ_per_mol": 82.0, "log10_of_the_rate_per_second_with_1_mol_per_L_of_etchant": {"ωB97M-V": -1.6, "PBE0-D3(BJ)": 0.2, "r²SCAN-D4": 1.1, "LC-ωPBE-D3(BJ)": -0.6, "ωB97M-V in C-PCM": -1.6}, "log10_of_the_dilute_rate_constant_from_the_separate_reactants_by_ωB97M-V_L_per_mol_s": -1.6}, {"celsius": 80, "barrier_by_ωB97M-V_kJ_per_mol": 94.9, "log10_of_the_rate_per_second_with_1_mol_per_L_of_etchant": {"ωB97M-V": -1.2, "PBE0-D3(BJ)": 0.3, "r²SCAN-D4": 1.1, "LC-ωPBE-D3(BJ)": -0.4, "ωB97M-V in C-PCM": -1.2}}, {"celsius": 160, "barrier_by_ωB97M-V_kJ_per_mol": 113.8, "log10_of_the_rate_per_second_with_1_mol_per_L_of_etchant": {"ωB97M-V": -0.8, "PBE0-D3(BJ)": 0.5, "r²SCAN-D4": 1.1, "LC-ωPBE-D3(BJ)": -0.1, "ωB97M-V in C-PCM": -0.8}}], "net_reaction": {"about": "That bond's reaction with the neutral reagent, between separate molecules in the continuum with no explicit water, each at 1 mol/L but for water, which is pure. Against eight measured equilibria, ωB97M-V's net reactions are 28 kJ/mol (109%) too favourable for the four in which HF replaces a borate's OH, and 6 (47%) off on average for the rest.", "smiles": "O=P(O)(O)O + O[Si](O)(CCl)O[SiH3] >> O=P(O)(O)O[Si](O)(O)CCl + O[SiH3]", "free_energy_at_25_C_kJ_per_mol": {"ωB97M-V": 10.9, "PBE0-D3(BJ)": 11.3, "r²SCAN-D4": 12.4, "LC-ωPBE-D3(BJ)": 10.7, "CCSD(T)": 12.4, "ωB97M-V in C-PCM": 10.1}, "energy_without_thermal_terms_by_ωB97M-V_kJ_per_mol": 7.5}, "other_saddles_or_held_points": {"about": "These are the structures' own B3LYP-D4 energies, with no thermal terms, above the reactants' complex. None is on the paths above.", "list": [{"between": ["intermediate 1", "an adduct"], "is_a_saddle": true, "energy_kJ_per_mol": 54.1, "changing_bonds_ang": ["O–H 1.27", "O–H 1.15"]}, {"between": ["the products' complex", "an adduct"], "is_a_saddle": true, "energy_kJ_per_mol": 58.5, "changing_bonds_ang": ["Si–O 2.23"]}, {"between": ["the products' complex", "a side reaction's product"], "is_a_saddle": true, "energy_kJ_per_mol": 67.8, "changing_bonds_ang": ["Si–O 1.91", "O–H 1.44", "O–H 1.19", "O–H 1.23", "O–H 1.05"]}, {"between": ["an adduct", "a side reaction's product"], "is_a_saddle": true, "energy_kJ_per_mol": 67.8, "changing_bonds_ang": ["Si–O 1.88", "O–H 1.44", "O–H 1.16", "O–H 1.26", "O–H 1.06"]}, {"between": ["intermediate 1", "an adduct"], "is_a_saddle": true, "energy_kJ_per_mol": 73.7, "changing_bonds_ang": ["O–H 1.18", "O–H 1.23"]}, {"between": ["an adduct", "a side reaction's product"], "is_a_saddle": true, "energy_kJ_per_mol": 74.4, "changing_bonds_ang": ["Si–O 1.88", "O–H 1.16", "O–H 1.55", "O–H 1.02", "O–H 1.26"]}, {"between": ["the products' complex", "an adduct"], "is_a_saddle": true, "energy_kJ_per_mol": 81.4, "changing_bonds_ang": ["Si–O 2.08", "O–H 1.26", "O–H 1.50", "O–H 1.16", "O–H 1.04"]}, {"between": ["the reactants' complex", "an adduct"], "is_a_saddle": true, "energy_kJ_per_mol": 83.6, "changing_bonds_ang": ["Si–O 2.37", "O–H 1.50", "O–H 1.04"]}]}, "starts_in_the_search": 10173, "series": ["Si(OH)₂R–OSiH₃, in which what changes is the group R on the centre", "Si(CH₂Cl)(OH)₂–OSiH₃ with each etchant"], "structures_ang": {"the separate cluster": ["O 0.907 -0.767 2.161", "Si 0.746 -0.020 0.715", "O 1.870 1.166 0.806", "C 1.090 -1.209 -0.687", "Cl 0.921 -0.357 -2.291", "O -0.747 0.593 0.526", "Si -2.075 0.906 -0.398", "H 0.304 -1.491 2.392", "H 1.916 1.835 0.107", "H 2.110 -1.614 -0.648", "H 0.378 -2.046 -0.699", "H -2.448 -0.300 -1.175", "H -3.182 1.275 0.514", "H -1.789 2.029 -1.321"], "the reactants' complex": ["O 0.041 0.227 1.501", "Si 0.565 -1.268 1.080", "O 1.186 -1.284 -0.438", "C 1.815 -1.809 2.356", "Cl 3.277 -0.722 2.349", "O -0.652 -2.347 1.079", "Si -2.256 -2.680 0.902", "O -0.570 3.191 -0.841", "P -1.524 2.015 -1.251", "O -2.796 2.761 -1.835", "O -0.932 1.335 -2.517", "O -1.836 1.079 -0.135", "O -0.567 -1.170 -2.532", "O 1.447 2.420 0.622", "O 2.645 0.775 -1.252", "H -0.703 0.590 0.936", "H 1.788 -0.537 -0.730", "H 1.399 -1.775 3.372", "H 2.176 -2.827 2.160", "H -3.063 -1.694 1.659", "H -2.498 -4.043 1.424", "H -2.619 -2.619 -0.535", "H 0.222 2.934 -0.261", "H -3.286 3.297 -1.187", "H -0.828 0.302 -2.507", "H 0.054 -1.323 -1.776", "H -1.368 -1.674 -2.318", "H 1.063 1.680 1.150", "H 1.843 3.041 1.253", "H 2.377 1.466 -0.604", "H 3.599 0.660 -1.123"], "saddle 1": ["O 0.524 1.399 -1.941", "Si -0.034 1.463 -0.371", "O -1.529 0.751 -0.056", "C -0.522 3.301 -0.242", "Cl -1.881 3.755 -1.385", "O 1.050 1.476 0.857", "Si 2.124 0.473 1.613", "O -1.648 -1.761 -0.833", "P -0.077 -1.939 -0.800", "O 0.247 -3.111 0.164", "O 0.382 -2.500 -2.179", "O 0.559 -0.629 -0.444", "O 0.872 -0.574 -3.783", "O -1.792 -0.429 2.518", "O -0.610 -2.853 2.532", "H 0.517 2.251 -2.405", "H -2.290 1.353 -0.106", "H -0.881 3.555 0.765", "H 0.314 3.969 -0.486", "H 3.150 -0.041 0.677", "H 1.450 -0.643 2.309", "H 2.799 1.318 2.629", "H -1.872 -0.823 -0.576", "H -0.092 -3.010 1.143", "H 0.591 -1.769 -2.876", "H 1.798 -0.567 -4.072", "H 0.790 0.177 -3.142", "H -1.681 -0.013 1.637", "H -1.366 0.184 3.137", "H -1.030 -1.950 2.565", "H 0.136 -2.812 3.151"], "intermediate 1": ["O 0.483 1.372 -1.992", "Si -0.024 1.322 -0.387", "O -1.577 0.707 -0.036", "C -0.505 3.181 -0.226", "Cl -1.871 3.686 -1.350", "O 1.082 1.442 0.843", "Si 2.163 0.460 1.609", "O -1.671 -1.755 -0.861", "P -0.103 -1.889 -0.820", "O 0.278 -3.003 0.178", "O 0.399 -2.429 -2.182", "O 0.484 -0.538 -0.473", "O 0.938 -0.565 -3.795", "O -1.828 -0.401 2.547", "O -0.613 -2.797 2.514", "H 0.406 2.241 -2.413", "H -2.297 1.356 -0.074", "H -0.857 3.426 0.784", "H 0.334 3.849 -0.467", "H 3.173 -0.083 0.670", "H 1.493 -0.652 2.321", "H 2.857 1.310 2.608", "H -1.924 -0.828 -0.570", "H -0.086 -2.915 1.162", "H 0.629 -1.699 -2.892", "H 1.877 -0.567 -4.039", "H 0.822 0.203 -3.173", "H -1.739 0.005 1.657", "H -1.393 0.222 3.149", "H -1.050 -1.900 2.566", "H 0.125 -2.761 3.143"], "saddle 2": ["O 0.432 1.066 2.633", "Si 0.193 0.080 1.312", "O -1.548 0.283 1.287", "C 0.324 -1.799 1.496", "Cl -1.228 -2.743 1.625", "O 2.125 0.028 1.230", "Si 3.222 0.239 2.464", "O 2.538 0.300 -1.118", "P 1.077 0.431 -1.567", "O 0.228 0.685 -0.262", "O 0.672 -1.019 -2.068", "O 0.767 1.490 -2.571", "O -1.953 -1.493 -2.378", "O -1.700 2.521 -2.101", "O -2.771 0.541 -0.887", "H -0.380 1.413 3.029", "H -2.061 -0.182 1.964", "H 0.854 -2.211 0.628", "H 0.907 -2.055 2.390", "H 3.370 1.666 2.834", "H 2.803 -0.553 3.642", "H 4.524 -0.263 1.962", "H 2.474 0.137 0.100", "H -2.270 0.429 0.030", "H -0.298 -1.167 -2.240", "H -2.183 -2.373 -2.034", "H -2.286 -1.477 -3.291", "H -0.792 2.200 -2.347", "H -2.143 2.727 -2.939", "H -2.532 -0.256 -1.447", "H -2.367 1.358 -1.373"], "the products' complex": ["O 0.145 0.995 2.451", "Si -0.541 -0.004 1.372", "O -2.165 0.194 1.355", "C -0.020 -1.763 1.694", "Cl -0.763 -2.920 0.508", "O 2.781 0.918 1.890", "Si 3.921 -0.048 2.614", "O 2.350 0.673 -0.710", "P 0.976 0.576 -1.264", "O -0.143 0.427 -0.167", "O 0.828 -0.673 -2.188", "O 0.589 1.865 -2.052", "O -1.553 -1.324 -2.861", "O -1.880 2.200 -2.609", "O -3.169 0.197 -1.257", "H 1.136 1.052 2.405", "H -2.712 -0.065 2.112", "H 1.071 -1.874 1.614", "H -0.325 -2.088 2.698", "H 3.775 0.163 4.071", "H 3.689 -1.477 2.282", "H 5.288 0.331 2.178", "H 2.681 0.863 0.896", "H -2.942 0.186 -0.301", "H -0.130 -0.938 -2.461", "H -2.184 -0.856 -2.260", "H -1.705 -2.270 -2.714", "H -2.059 2.055 -3.551", "H -0.406 1.981 -2.301", "H -2.405 1.509 -2.132", "H -4.133 0.115 -1.309"]}, "run_times": ["search by a learned potential (OrbMol-v2) plus a model of solvation (31 atoms): 883 s on 32 vCPUs (AMD EPYC).", "convergence of saddles, with the descents to their ends, by B3LYP-D4 in C-PCM water, in PySCF, 9 runs (31 atoms): 962 to 3,566 s each on 16 vCPUs (AMD EPYC, Intel Xeon).", "relaxation of the lowest candidates by B3LYP-D4 in C-PCM water, in PySCF, 3 runs (31 atoms): 539 to 647 s each on 16 vCPUs (AMD EPYC, Intel Xeon).", "vibrations by B3LYP-D4 in C-PCM water, in PySCF, 5 runs (31 atoms): 921 to 1,649 s each on 32 vCPUs (AMD EPYC).", "def2-TZVPD single points in PySCF, in four functionals in SMD water, and in ωB97M-V also in C-PCM and a vacuum, 9 runs (31 atoms): 809 to 1,283 s each on 8 vCPUs (AMD EPYC, Intel Xeon).", "search by a learned potential (OrbMol-v2) plus a model of solvation, 3 runs (14 to 17 atoms): 122 to 428 s each on 16 vCPUs (AMD EPYC, Intel Xeon).", "relaxation of the lowest candidates by B3LYP-D4 in C-PCM water, in PySCF, 4 runs (6 to 17 atoms): 17 to 276 s each on 4 vCPUs (AMD EPYC).", "vibrations by B3LYP-D4 in C-PCM water, in PySCF, 3 runs (14 to 17 atoms): 149 to 286 s each on 16 vCPUs (AMD EPYC).", "search by a learned potential (OrbMol-v2) plus a model of solvation, 2 runs (6 to 8 atoms): 18 to 161 s each on 4 vCPUs (AMD EPYC).", "vibrations by B3LYP-D4 in C-PCM water, in PySCF, 2 runs (6 to 8 atoms): 21 to 79 s each on 4 vCPUs (AMD EPYC).", "relaxation of the lowest candidates by B3LYP-D4 in C-PCM water, in PySCF (16 atoms): 217 s on 8 vCPUs (AMD EPYC).", "def2-TZVPD single points in PySCF, in four functionals in SMD water, and in ωB97M-V also in C-PCM and a vacuum, 5 runs (6 to 17 atoms): 39 to 453 s each on 4 vCPUs (AMD EPYC)."]}